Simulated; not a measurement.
{"formula": "Sm4Mo4O11", "space_group": "Pbam", "property": "effective masses", "method": {"name": "r²SCAN+U without spin–orbit coupling or phonons, as the bare bands' conductivity masses, averaged over each edge's carriers at 300 K", "program": "Our DFT code and BoltzTraP2 26.3.1"}, "notes": ["A carrier's mass is the harmonic mean over directions.", "The distance to the next band is the least at one k-point, among the states within 0.1 eV of the edge.", "A density-of-states mass is that of one band with both spins which would hold as many carriers.", "Real 4f levels, which are left out, can lie within the gap, and then take the place of a band edge.", "The moments are held in their order, which a real crystal may have lost at 300 K. Another order, even of nearly the same energy, can halve or double a heavy mass.", "Values are capped at 50 mₑ. A heavier mass is only rough, and the interpolation's noise can make it far too light.", "These masses can depend strongly on the U, and with the same U two codes differed by a quarter in one of our tests. Real carriers in such a crystal may hop as small polarons, which are left out.", "The remaining notes are on the crystal's structure and ground state.", "A real form can lie above another if it is made at high pressure or temperature. DFT can also misrank two forms, as r²SCAN puts rutile above anatase, and hcp Co above bcc.", "Sm is calculated as trivalent, with its 4f electrons held in the core, so their moment and levels are left out. Its PAW file is pslibrary's, regenerated with an added f projector that was set by agreement with VASP.", "Sm's empty 4f level may really lie below the conduction band, and narrow the gap.", "The gap in r²SCAN+U may be too narrow, but a U on Mo or W can also open a gap in a crystal that is really a metal.", "r²SCAN+U can choose the wrong magnetic order, or give one to a crystal that really has none."], "caution": "Some of these results are doubtful; see the notes after them.", "structure": {"cell": {"a": 10.926, "b": 16.204, "c": 5.773}, "sites": [["Sm", "4g", 0.0802, 0.0981, 0], ["Sm", "4g", 0.1851, 0.7773, 0], ["Sm", "4h", 0.0978, 0.2384, 0.5], ["Sm", "4h", 0.1208, 0.9236, 0.5], ["Mo", "4g", 0.0944, 0.4291, 0], ["Mo", "4h", 0.0838, 0.4391, 0.5], ["Mo", "8i", 0.134, 0.5863, 0.2248], ["O", "4e", 0, 0, 0.2552], ["O", "4g", 0.0411, 0.6638, 0], ["O", "4g", 0.2396, 0.5145, 0], ["O", "4h", 0.0497, 0.6502, 0.5], ["O", "4h", 0.223, 0.5257, 0.5], ["O", "8i", 0.0393, 0.827, 0.2538], ["O", "8i", 0.1853, 0.3636, 0.2602], ["O", "8i", 0.2291, 0.1723, 0.2369]], "relaxed_in": "r²SCAN+U (U = 2.7 eV on Mo)", "starting_structure": "a measured one from the Crystallography Open Database"}, "values": {"electron_mass_mₑ": 17, "electron_masses_by_direction_mₑ": {"along c": 6.5, "along b": 44, "along a": "over 50"}, "electron_density_of_states_mass_mₑ": 8.5, "effective_density_of_conduction_states_at_300_K_per_cm3": 6.2e+20, "distance_to_the_next_conduction_band_of_its_spin_eV": 0.0, "distance_to_the_conduction_bottom_of_the_other_spin_eV": 0.01, "hole_mass_mₑ": 34, "hole_masses_by_direction_mₑ": {"along c": 18, "along b": 30, "along a": "over 50"}, "hole_density_of_states_mass_mₑ": 8.5, "effective_density_of_valence_states_at_300_K_per_cm3": 6.2e+20, "distance_to_the_next_valence_band_of_its_spin_eV": 0.0, "distance_to_the_valence_top_of_the_other_spin_eV": 0.01}, "ground_state": {"method": "r²SCAN+U", "program": "our DFT code", "energy_above_hull_meV_per_atom": 154, "magnetic_order_without_4f_moments": "ferrimagnetic", "kind_of_order_is_decided_in_this_method": false}, "notes_on_the_results": {"notes": ["Electrons: 6.49 mₑ along c, 43.5 along b and 720 along a, with a harmonic mean of 16.8. Their density-of-states mass, that of one band with both spins which would hold as many carriers as all their valleys do, is 8.46 mₑ. At the edge's own wavevector, the next band of its spin lies 0.03 eV higher. Among the states within 0.1 eV of the edge, that vertical distance falls to zero. The other spin's edge lies about 0.01 eV higher.", "Holes: 18.5 mₑ along c, 30.1 along b and 1100 along a, with a harmonic mean of 34.1. Their density-of-states mass, that of one band with both spins which would hold as many carriers as all their valleys do, is 8.50 mₑ. At the edge's own wavevector, the next band of its spin lies 0.03 eV lower. Among the states within 0.1 eV of the edge, that vertical distance falls to zero. The other spin's edge lies about 0.01 eV lower.", "HSE06 puts a band edge in another valley, so the masses may differ from these.", "The magnetic cell is twice as large as the crystal's primitive cell. That folds the bands, so the next band can be the same one, brought from another wavevector.", "The interpolation failed our checks on a uniform k-mesh of 36 points, so these masses are from one of 90, with any finer points near the band edges.", "The remaining notes are on the crystal's structure and ground state.", "Started from a learned potential's guess instead, DFT relaxes the crystal into another form, with space group Pbam and 13.85 Å³ per atom, which is 36 meV per atom lower.", "Another structure of this formula, one from the Materials Project in space group Pbam, which starts out like the crystal and relaxes to a lower minimum that is 3% larger in volume, lies 36 meV per atom below the crystal.", "The lowest calculated mixture of competing phases rests on the fitted energy of Mo, with which that metal's compounds are usually off by 0.1 eV for each of its atoms, and seldom by over 0.3. Alloys and other metal-rich compounds of Mo are left out in r²SCAN+U, and one of them might lower the mixture.", "Its opposed Mo moments are equal, as in an antiferromagnet, and it counts as ferrimagnetic only because the cell that was calculated lacks the symmetry that relates their sites in the structure that is given.", "In its magnetic order, a distortion shifts atoms by up to 0.06 Å, which is averaged out in the structure that is given.", "A U works against bonds between atoms of Mo or W, and favours moments in their place: in our tests with r²SCAN, it removed the pairs of MoO₂'s measured structure, and took the real La₂Mo₂O₇ from 9 to 67 meV per atom above the hull. This crystal has such bonds, so its energy above the hull is probably too high. Here such atoms have moments and lie near enough to bond, so those moments, the structure and any gap may be false."], "on_the_method": {"known_error": "We have no test on magnets or on bands as narrow as its electrons' and holes', whose masses depend strongly on the functional and the U, and whose real carriers often hop as small polarons."}}, "run_times": {"this_property": ["Our DFT code, r²SCAN+U single point with band energies, 23 runs (152 atoms, 24 k-points, spin-polarised): from 5.0 min (bands at 1 k-point) to 78 min (bands at 80 k-points) on 16 vCPUs (Intel Xeon), summing to 18 h.", "BoltzTraP2, band interpolation and Boltzmann transport, 2 runs (152 atoms, 24 bands): 2 s (29 irreducible k-points) and 2 s (125 irreducible k-points) on 4 vCPUs.", "Together these used 287 vCPU-hours."]}}